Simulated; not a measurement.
{"material": "amorphous Si₇₆Al₁₈La₆ oxynitride with 38% N", "family": "silicate glasses and oxynitrides", "design": {"base": "Si", "second": "La", "second_percent": 6, "third": "Al", "third_percent": 18, "fourth": null, "fourth_percent": 0, "nitrogen": 38}, "nominal_atomic_percent": {"Al": 6.98, "La": 2.33, "N": 23.27, "O": 37.97, "Si": 29.46}, "method": "One cell of this glass, which learned potentials quenched from the melt and DFT then relaxed. One cell's values scatter about the glass's. Springs kept the hot anions from pairing. So fast a quench leaves more disorder than a real glass has, and the composition may really crystallise or unmix. VASP then calculated the cells in r²SCAN+rVV10 at one k-point, without spin. A cell counts as relaxed if no force is over 0.15 eV/Å. A learned potential proposes how the ions follow a strain or a field, and directions in which it slides are pinned. That can leave one cell's modulus a fifth too high. The moduli are Voigt's averages, an upper bound. Neighbours are counted within 1.32 times the cation's usual distance to its three nearest anions, and their means are over the cations. The mean bond length averages each kind of bond's median. The formation energy is from the elements' crystals and molecules, whose runs had their own cutoff and k-meshes, with no correction. The electrons' responses are plain r²SCAN's. The spectrum is of independent electrons on a finer mesh, with the empty bands raised by HSE06's shift. Tauc's line is fitted where α is 30,000 to 200,000 per cm, and no gap is given where it ends well below the cells' lowest transitions. The index is at 633 nm, from ε∞ in a finite field, with that spectrum's dispersion.", "check_against_measurements": {"summary": "Against measurements on dense films and bulk glasses of oxides and oxynitrides, this method's mean error, and its root-mean-square error in a change, were: density 1% low and 5% (45 cases); Young's modulus 18% low and 21% (29 cases); index 1% high and 3% (34 cases); dielectric constant κ 3% low and 37% (76 cases); Tauc gap 13% low and 23% (31 cases, and 1 with no value). Over amorphous materials of all sorts, they were 1% high and 2% for 50 bond lengths, and 1% high and 13% for 53 coordination numbers. No formation energy or thermal conductivity was compared.", "properties": {"density": {"bar": "met", "least_change_taken_as_resolved": "12%"}, "Young's modulus": {"bar": "missed, with an error in a change of 21% (23% among films), against a bar of 11% and 64% for predicting no change", "least_change_taken_as_resolved": "26%"}, "refractive index": {"bar": "missed, with an error in a change of 4.1% among films, against a bar of 3.5% and 19% for predicting no change", "least_change_taken_as_resolved": "7%"}, "dielectric constant κ": {"bar": "missed, with an error in a change of 37% (45% among films), against a bar of 15% and 90% for predicting no change", "least_change_taken_as_resolved": "57%"}, "Tauc gap": {"bar": "missed, with an error in a change of 23%, against a bar of 9% and 39% for predicting no change", "least_change_taken_as_resolved": "26%"}, "mean bond length": {"bar": "missed, with an error in a change of 2.7% among films, against a bar of 2% and 22% for predicting no change", "least_change_taken_as_resolved": "4%"}, "mean coordination number": {"bar": "missed, with an error in a change of 13% (15% among films), against a bar of 10% and 69% for predicting no change", "least_change_taken_as_resolved": "17%"}}}, "atoms_in_the_cell": {"Al": 7, "La": 2, "N": 23, "O": 39, "Si": 30}, "density_g_per_cm3": 2.962, "youngs_modulus_gpa": 131.556, "mean_coordination": 4.103, "mean_bond_length_angstrom": 1.77, "formation_energy_ev_per_atom": -2.261, "static_dielectric_constant": 6.82, "refractive_index": 1.737, "tauc_gap_ev": 5.667, "bulk_modulus_gpa": 90.625, "shear_modulus_gpa": 52.286, "electronic_dielectric_constant": 2.966, "hse06_gap_between_levels_at_gamma_ev": 4.018, "failures": [], "structure_from_the_learned_potential": {"cubic_cell_side_angstrom": 10.807, "positions_angstrom": {"Al": [[8.578, 7.144, 9.017], [4.054, 1.053, 2.684], [8.501, 3.898, 8.842], [9.162, 2.417, 0.583], [8.276, 4.019, 3.392], [1.386, 3.85, 6.379], [9.496, 5.435, 6.698]], "La": [[10.782, 7.565, 1.816], [5.018, 3.13, 0.778]], "N": [[9.462, 5.492, 8.613], [8.416, 1.414, 6.197], [5.919, 1.019, 2.072], [7.039, 0.028, 4.331], [0.384, 10.755, 8.558], [6.668, 3.989, 8.937], [10.211, 1.019, 0.089], [8.511, 3.859, 6.604], [2.853, 6.617, 5.905], [5.476, 6.59, 1.9], [3.353, 9.238, 6.071], [7.239, 5.664, 4.148], [3.274, 5.058, 1.093], [5.799, 7.654, 5.908], [5.717, 2.701, 6.529], [9.528, 2.358, 8.57], [4.291, 3.459, 9.094], [0.547, 5.846, 0.341], [9.805, 8.312, 8.32], [3.169, 3.835, 5.729], [8.648, 6.979, 6.14], [4.813, 2.166, 3.991], [2.116, 4.708, 7.899]], "O": [[3.208, 10.549, 8.426], [3.456, 10.525, 3.591], [0.296, 9.172, 10.701], [3.404, 1.964, 1.417], [0.67, 1.936, 3.543], [7.598, 1.709, 0.325], [9.3, 2.791, 2.281], [6.427, 9.667, 7.82], [6.914, 7.22, 8.52], [7.696, 8.244, 3.857], [1.772, 8.444, 8.464], [4.789, 5.526, 7.472], [5.012, 6.04, 10.116], [3.942, 7.757, 3.82], [6.069, 1.261, 8.785], [0.958, 6.947, 3.728], [2.095, 2.038, 8.422], [0.352, 8.023, 6.0], [8.474, 10.752, 9.0], [7.056, 4.298, 2.01], [0.992, 3.926, 2.061], [6.421, 10.252, 10.517], [7.946, 10.072, 1.838], [3.345, 1.142, 5.894], [9.185, 4.039, 10.65], [0.642, 10.399, 2.175], [0.216, 2.607, 6.238], [8.976, 6.809, 10.764], [3.629, 7.871, 1.093], [4.393, 8.127, 8.205], [1.999, 0.333, 10.649], [9.923, 4.303, 3.96], [1.278, 10.561, 4.849], [0.402, 5.403, 5.956], [7.328, 2.742, 4.252], [5.635, 9.221, 2.517], [1.741, 3.547, 10.371], [9.649, 0.124, 4.01], [8.95, 9.615, 6.078]], "Si": [[3.134, 9.066, 7.789], [3.334, 5.206, 6.781], [5.271, 4.981, 8.926], [4.619, 8.007, 2.407], [6.506, 5.635, 2.691], [0.341, 9.069, 8.974], [5.931, 8.122, 7.623], [5.67, 2.715, 8.272], [1.692, 4.64, 0.775], [4.058, 7.788, 5.432], [1.949, 0.565, 9.021], [0.591, 10.737, 0.551], [4.2, 6.333, 0.695], [4.208, 2.511, 5.529], [7.085, 9.578, 3.155], [9.935, 5.507, 10.313], [1.174, 6.775, 5.323], [10.727, 3.262, 3.009], [9.582, 2.457, 6.893], [7.346, 2.768, 5.96], [0.39, 0.35, 3.655], [2.543, 3.499, 8.972], [2.9, 10.589, 5.11], [6.307, 1.464, 3.668], [7.313, 7.126, 5.085], [6.866, 10.674, 8.996], [8.534, 0.075, 5.202], [9.83, 0.831, 9.219], [9.669, 8.279, 6.613], [7.009, 0.329, 0.954]]}}, "structure_relaxed_by_dft": {"cubic_cell_side_angstrom": 10.813, "positions_angstrom": {"Al": [[8.586, 7.149, 9.035], [4.052, 1.055, 2.695], [8.513, 3.902, 8.835], [9.157, 2.421, 0.592], [8.269, 4.018, 3.394], [1.394, 3.843, 6.392], [9.506, 5.443, 6.704]], "La": [[0.02, 7.557, 1.803], [5.003, 3.12, 0.77]], "N": [[9.477, 5.499, 8.616], [8.424, 1.421, 6.19], [5.911, 1.031, 2.07], [7.037, 0.025, 4.33], [0.383, 10.768, 8.559], [6.675, 3.985, 8.944], [10.208, 1.024, 0.091], [8.517, 3.862, 6.619], [2.86, 6.619, 5.906], [5.47, 6.591, 1.904], [3.354, 9.242, 6.078], [7.241, 5.664, 4.15], [3.276, 5.057, 1.103], [5.803, 7.656, 5.918], [5.72, 2.7, 6.532], [9.553, 2.37, 8.571], [4.298, 3.468, 9.096], [0.561, 5.834, 0.331], [9.808, 8.317, 8.324], [3.177, 3.832, 5.744], [8.662, 6.981, 6.132], [4.815, 2.168, 3.996], [2.12, 4.715, 7.906]], "O": [[3.212, 10.555, 8.435], [3.464, 10.523, 3.596], [0.289, 9.191, 10.703], [3.391, 1.961, 1.426], [0.659, 1.943, 3.552], [7.594, 1.716, 0.322], [9.295, 2.79, 2.292], [6.432, 9.668, 7.826], [6.919, 7.211, 8.527], [7.684, 8.244, 3.859], [1.772, 8.452, 8.474], [4.793, 5.532, 7.478], [5.011, 6.04, 10.124], [3.952, 7.781, 3.822], [6.065, 1.26, 8.789], [0.972, 6.938, 3.736], [2.11, 2.042, 8.423], [0.36, 8.026, 6.008], [8.478, 10.777, 8.996], [7.044, 4.298, 2.012], [0.99, 3.92, 2.058], [6.422, 10.258, 10.521], [7.946, 10.097, 1.84], [3.347, 1.141, 5.898], [9.193, 4.038, 10.657], [0.653, 10.426, 2.18], [0.224, 2.602, 6.239], [8.996, 6.806, 10.778], [3.625, 7.877, 1.088], [4.396, 8.129, 8.212], [1.996, 0.337, 10.652], [9.919, 4.326, 3.954], [1.277, 10.574, 4.859], [0.408, 5.4, 5.97], [7.325, 2.743, 4.258], [5.644, 9.228, 2.488], [1.755, 3.533, 10.382], [9.651, 0.122, 4.011], [8.954, 9.615, 6.074]], "Si": [[3.139, 9.072, 7.795], [3.338, 5.213, 6.787], [5.289, 4.988, 8.929], [4.62, 8.018, 2.403], [6.497, 5.637, 2.698], [0.336, 9.079, 8.974], [5.935, 8.121, 7.627], [5.67, 2.717, 8.276], [1.701, 4.63, 0.774], [4.063, 7.795, 5.436], [1.949, 0.568, 9.021], [0.586, 10.754, 0.554], [4.197, 6.333, 0.697], [4.21, 2.51, 5.532], [7.085, 9.581, 3.153], [9.95, 5.501, 10.314], [1.183, 6.775, 5.334], [10.726, 3.271, 3.012], [9.592, 2.455, 6.893], [7.35, 2.772, 5.966], [0.386, 0.356, 3.663], [2.548, 3.506, 8.975], [2.904, 10.591, 5.117], [6.303, 1.463, 3.668], [7.319, 7.13, 5.091], [6.869, 10.681, 9.0], [8.531, 0.073, 5.206], [9.839, 0.844, 9.225], [9.676, 8.283, 6.616], [7.002, 0.336, 0.954]]}}, "run_times": ["melt and quench on the learned potential PET-MAD-S 1.6 (with VASP's single points, to correct its pressure), 6 runs (98 to 103 atoms): 5,660 to 6,297 s each on 4 vCPUs (AMD EPYC).", "r²SCAN+rVV10 relaxation in VASP, 6 runs (98 to 103 atoms): 195 to 604 s each on 16 vCPUs (AMD EPYC, Intel Xeon).", "r²SCAN response to a field in VASP, 4 runs (98 to 103 atoms): 730 to 8,375 s each on 16 vCPUs (AMD EPYC, Intel Xeon).", "r²SCAN+rVV10 force constants in VASP, 4 runs (98 to 103 atoms): 400 to 810 s each on 16 vCPUs (AMD EPYC, Intel Xeon).", "r²SCAN+rVV10 elastic constants in VASP, 6 runs (98 to 103 atoms): 556 to 825 s each on 16 vCPUs (AMD EPYC, Intel Xeon).", "HSE06 levels in VASP, 4 runs (98 to 103 atoms): 77 to 194 s each on 16 vCPUs (AMD EPYC, Intel Xeon).", "r²SCAN optical spectrum in VASP, 4 runs (98 to 103 atoms): 405 to 598 s each on 16 vCPUs (AMD EPYC, Intel Xeon)."]}